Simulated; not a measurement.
{"formula": "MnCo4Zn", "space_group": "C2/m", "property": "orbital make-up of the electronic states", "method": {"name": "r²SCAN, with Löwdin's projections of the states", "program": "our DFT code", "known_error": "In our tests on 61 crystals, our DFT code and VASP agreed within 0.05 eV on a centre and 1 point on a share nine times in ten, but another choice of orbitals often changes a share by 10 to 60% of itself, and typically moves a centre by 0.1 eV, or by 0.3 for an early metal's d and 0.7 for a metal's p."}, "notes": ["Our DFT code projects the states on free atoms' orbitals, made orthogonal by Löwdin's method, and our own script averages over energy, so counts and shares are approximate.", "A shell's centre is the mean energy of the middle 80% of its filled states, over all its element's atoms, and its marks are the means around their 10% and 90% points. Its count includes its share of the bonds, so a formally empty shell has one too.", "In our tests against measurement (in arXiv:1505.05245 and arXiv:2007.11150), r²SCAN put the d states of Zn and Cd 1.6 to 3.2 eV too high.", "Energies are from the Fermi level, and states are counted down to −12 eV, or −17 for Zn 3d. A shell may have gaps between its marks, so its centre is a mean and needn't be a level. Weight in a distant band can pull a mark far out, and the centre too.", "Densities of states are of both spins, and are converged to about 5%, except beside narrow peaks and in dips. Those at the Fermi level are averaged over about 0.1 eV, so beside a steep edge they take in its tail.", "The rest of the states lies in shells that aren't named, such as most elements' outer s, or in no orbital, as between the atoms. Most metals' empty p shells aren't projected on, so their neighbours' counts and shares take in part of that weight.", "The remaining notes are on the crystal's structure and ground state.", "r²SCAN puts the magnetic metals Cr, Fe and Co too low in energy beside many of their compounds, so one that has been made can seem unstable, most of all where that element is among its competing phases.", "r²SCAN can give a metal moments that are too large, or that the real one lacks, and can choose the wrong order."], "caution": "The crystal's structure or ground state is in some doubt; see the notes after the results.", "values": {"filled_shells": {"Mn 3d": {"electrons_per_atom": 5.8, "centre_eV": -2.31, "lower_mark_eV": -4.5, "upper_mark_eV": -0.9}, "Co 3d": {"electrons_per_atom": 7.8, "centre_eV": -2.86, "lower_mark_eV": -4.8, "upper_mark_eV": -1.1}, "Zn 3d": {"electrons_per_atom": 10.0, "centre_eV": -7.47, "lower_mark_eV": -7.7, "upper_mark_eV": -6.8}}, "states_at_the_fermi_level_per_eV_per_atom": 0.62, "mean_states_per_eV_per_atom_in_ranges_from_the_fermi_level": {"−1.5 to 0 eV": 0.84, "−0.3 to 0 eV": 0.59, "0 to 0.3 eV": 0.68, "0 to 1.5 eV": 0.82}, "shares_at_the_fermi_level_percent": {"Co 3d": 72, "Mn 3d": 8, "Zn 3d": 1, "the rest": 19}, "states_at_the_fermi_level_per_eV_per_atom_of_its_element": {"Mn 3d": 0.31, "Co 3d": 0.67, "Zn 3d": 0.025}}, "structure": {"cell": {"a": 9.174, "b": 2.856, "c": 5.641, "beta": 107.81}, "sites": [["Mn", "2a", 0, 0, 0], ["Co", "4i", 0.3216, 0, 0.1606], ["Co", "4i", 0.3228, 0, 0.6618], ["Zn", "2c", 0, 0, 0.5]], "relaxed_in": "r²SCAN", "starting_structure": "a calculated one from the Alexandria database"}, "ground_state": {"method": "r²SCAN", "program": "our DFT code", "energy_above_hull_meV_per_atom": 38, "magnetic_order": "ferromagnetic"}, "notes_on_the_results": {"notes": ["Within 1.5 eV of the Fermi level the density of states, per eV and atom and averaged over about 0.1 eV, is highest (1.67) at the lower end of that range. Within 1.5 eV of the Fermi level it is lowest (0.56) at −0.60 eV.", "The remaining notes are on the crystal's structure and ground state.", "The crystal's relaxation moved far from the starting structure."]}, "run_times": {"this_property": ["Our DFT code, r²SCAN single point with density of states (6 atoms, 1,183 k-points, 6,912-point k-mesh for the density of states, spin-polarised): 86 s on 16 vCPUs (AMD EPYC)."]}}